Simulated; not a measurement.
{"formula": "NiSn(PO4)2", "space_group": "P2_1/m", "property": "infrared spectrum", "method": {"name": "r²SCAN+U (U = 2.4 eV on Ni), from the harmonic vibrations at Γ and the Born charges, with those charges from Berry phases, and with the electronic permittivity in HSE06", "program": "dft", "known_error": "In our tests of r²SCAN on 200 measured infrared and Raman lines of 41 crystals, half of the frequencies were within 1.6% and nine in ten within 7%, soft ones worst, but no intensity was compared with a measurement; none of those tests was on a magnet."}, "notes": ["In our tests HSE06's electronic permittivity was 5% below the measured one in MnO, and 7 to 25% below PBEsol+U's in four oxides.", "By symmetry, the optical modes are 22Ag + 14Bg, seen in Raman spectra alone; and 13Au + 20Bu, seen in infrared spectra alone.", "Only a few kinds of bond are examined in naming a mode's motion, so it may also stretch others.", "The magnetic order has less symmetry than the atoms, and the modes are averaged over its domains, so any splitting that it causes is left out.", "The lines are at their harmonic, transverse frequencies. Stability away from Γ wasn't calculated. Intensities are areas, averaged over directions and for a mole of the formula as it's written. A relative one has the largest as 100, and is null where symmetry forbids the line. Brackets give the direction of the field that is absorbed. Only the main shares of the kinetic energy are given.", "The values leave out spin–orbit coupling.", "The remaining notes are on the crystal's structure and ground state.", "In our tests on oxides of divalent Mn or Ni, the gap in r²SCAN with a U was mostly too narrow, by up to 1.8 eV.", "r²SCAN+U can choose the wrong magnetic order, or give one to a crystal that really has none."], "caution": "Some of these results are doubtful; see the notes after them.", "values": {"infrared_active_lines": 33, "strongest_line_cm-1": 871, "its_intensity_km_per_mol": 1459, "total_intensity_km_per_mol": 8283, "highest_polar_longitudinal_frequency_cm-1": 1285, "lines": [{"frequency_cm-1": 72, "symmetry": "Ag", "relative_intensity": null, "raman_active": true, "kinetic_energy": "Sn 34%, O 34%, Ni 18%"}, {"frequency_cm-1": 93, "symmetry": "Bg", "relative_intensity": null, "raman_active": true, "kinetic_energy": "Sn 53%, O 20%, Ni 19%"}, {"frequency_cm-1": 131, "symmetry": "Au (∥ b)", "relative_intensity": 0, "raman_active": false, "kinetic_energy": "O 34%, Sn 25%, P 22%"}, {"frequency_cm-1": 136, "symmetry": "Ag", "relative_intensity": null, "raman_active": true, "kinetic_energy": "Sn 45%, O 23%, Ni 19%"}, {"frequency_cm-1": 149, "symmetry": "Bg", "relative_intensity": null, "raman_active": true, "kinetic_energy": "O 52%, Ni 30%"}, {"frequency_cm-1": 154, "symmetry": "Bu (⊥ b)", "relative_intensity": 2, "raman_active": false, "kinetic_energy": "Ni 47%, O 27%, Sn 24%"}, {"frequency_cm-1": 155, "symmetry": "Bg", "relative_intensity": null, "raman_active": true, "kinetic_energy": "O 90%", "motion": "turns PO₄ groups"}, {"frequency_cm-1": 161, "symmetry": "Ag", "relative_intensity": null, "raman_active": true, "kinetic_energy": "Ni 44%, O 33%, P 16%"}, {"frequency_cm-1": 170, "symmetry": "Ag", "relative_intensity": null, "raman_active": true, "kinetic_energy": "Ni 35%, Sn 32%, O 23%"}, {"frequency_cm-1": 176, "symmetry": "Bu (⊥ b)", "relative_intensity": 0, "raman_active": false, "kinetic_energy": "O 40%, P 28%, Ni 21%", "motion": "shifts PO₄ groups"}, {"frequency_cm-1": 182, "symmetry": "Bg", "relative_intensity": null, "raman_active": true, "kinetic_energy": "O 66%, Ni 16%", "motion": "turns PO₄ groups"}, {"frequency_cm-1": 185, "symmetry": "Au (∥ b)", "relative_intensity": 22, "raman_active": false, "kinetic_energy": "Ni 43%, O 43%"}, {"frequency_cm-1": 188, "symmetry": "Au (∥ b)", "relative_intensity": 1, "raman_active": false, "kinetic_energy": "O 70%"}, {"frequency_cm-1": 208, "symmetry": "Bu (⊥ b)", "relative_intensity": 3, "raman_active": false, "kinetic_energy": "Ni 44%, O 41%"}, {"frequency_cm-1": 211, "symmetry": "Ag", "relative_intensity": null, "raman_active": true, "kinetic_energy": "O 72%, P 18%"}, {"frequency_cm-1": 217, "symmetry": "Bg", "relative_intensity": null, "raman_active": true, "kinetic_energy": "O 55%, Ni 23%, P 21%", "motion": "shifts PO₄ groups"}, {"frequency_cm-1": 224, "symmetry": "Au (∥ b)", "relative_intensity": 0, "raman_active": false, "kinetic_energy": "O 92%", "motion": "turns PO₄ groups"}, {"frequency_cm-1": 229, "symmetry": "Ag", "relative_intensity": null, "raman_active": true, "kinetic_energy": "O 48%, Sn 24%, Ni 17%"}, {"frequency_cm-1": 237, "symmetry": "Bu (⊥ b)", "relative_intensity": 13, "raman_active": false, "kinetic_energy": "O 45%, Sn 39%"}, {"frequency_cm-1": 238, "symmetry": "Bg", "relative_intensity": null, "raman_active": true, "kinetic_energy": "O 77%, P 21%", "motion": "shifts PO₄ groups"}, {"frequency_cm-1": 255, "symmetry": "Au (∥ b)", "relative_intensity": 0, "raman_active": false, "kinetic_energy": "O 95%", "motion": "turns PO₄ groups"}, {"frequency_cm-1": 296, "symmetry": "Bu (⊥ b)", "relative_intensity": 4, "raman_active": false, "kinetic_energy": "O 57%, P 29%", "motion": "shifts PO₄ groups"}, {"frequency_cm-1": 297, "symmetry": "Ag", "relative_intensity": null, "raman_active": true, "kinetic_energy": "O 55%, Ni 26%, P 17%"}, {"frequency_cm-1": 309, "symmetry": "Bg", "relative_intensity": null, "raman_active": true, "kinetic_energy": "O 85%"}, {"frequency_cm-1": 320, "symmetry": "Au (∥ b)", "relative_intensity": 0, "raman_active": false, "kinetic_energy": "O 85%", "motion": "turns PO₄ groups"}, {"frequency_cm-1": 321, "symmetry": "Ag", "relative_intensity": null, "raman_active": true, "kinetic_energy": "O 84%"}, {"frequency_cm-1": 321, "symmetry": "Bg", "relative_intensity": null, "raman_active": true, "kinetic_energy": "O 95%", "motion": "turns PO₄ groups"}, {"frequency_cm-1": 325, "symmetry": "Bu (⊥ b)", "relative_intensity": 1, "raman_active": false, "kinetic_energy": "O 83%", "motion": "turns PO₄ groups"}, {"frequency_cm-1": 331, "symmetry": "Au (∥ b)", "relative_intensity": 3, "raman_active": false, "kinetic_energy": "O 91%"}, {"frequency_cm-1": 341, "symmetry": "Bu (⊥ b)", "relative_intensity": 28, "raman_active": false, "kinetic_energy": "O 64%, Sn 27%"}, {"frequency_cm-1": 345, "symmetry": "Ag", "relative_intensity": null, "raman_active": true, "kinetic_energy": "O 41%, Sn 30%, P 23%"}, {"frequency_cm-1": 368, "symmetry": "Ag", "relative_intensity": null, "raman_active": true, "kinetic_energy": "O 68%, Ni 15%"}, {"frequency_cm-1": 368, "symmetry": "Bu (⊥ b)", "relative_intensity": 13, "raman_active": false, "kinetic_energy": "O 60%, Ni 28%"}, {"frequency_cm-1": 371, "symmetry": "Bg", "relative_intensity": null, "raman_active": true, "kinetic_energy": "O 93%", "motion": "bends PO₄ groups"}, {"frequency_cm-1": 383, "symmetry": "Au (∥ b)", "relative_intensity": 0, "raman_active": false, "kinetic_energy": "O 94%", "motion": "bends PO₄ groups"}, {"frequency_cm-1": 463, "symmetry": "Bg", "relative_intensity": null, "raman_active": true, "kinetic_energy": "O 91%", "motion": "stretches Sn–O"}, {"frequency_cm-1": 465, "symmetry": "Au (∥ b)", "relative_intensity": 5, "raman_active": false, "kinetic_energy": "O 92%", "motion": "bends PO₄ groups"}, {"frequency_cm-1": 501, "symmetry": "Ag", "relative_intensity": null, "raman_active": true, "kinetic_energy": "O 95%", "motion": "bends PO₄ groups"}, {"frequency_cm-1": 506, "symmetry": "Au (∥ b)", "relative_intensity": 6, "raman_active": false, "kinetic_energy": "O 62%, P 35%", "motion": "bends PO₄ groups"}, {"frequency_cm-1": 526, "symmetry": "Ag", "relative_intensity": null, "raman_active": true, "kinetic_energy": "O 90%", "motion": "bends PO₄ groups"}, {"frequency_cm-1": 528, "symmetry": "Bu (⊥ b)", "relative_intensity": 7, "raman_active": false, "kinetic_energy": "O 90%", "motion": "bends PO₄ groups"}, {"frequency_cm-1": 531, "symmetry": "Bu (⊥ b)", "relative_intensity": 8, "raman_active": false, "kinetic_energy": "O 87%", "motion": "bends PO₄ groups"}, {"frequency_cm-1": 542, "symmetry": "Au (∥ b)", "relative_intensity": 16, "raman_active": false, "kinetic_energy": "O 82%, P 16%", "motion": "bends PO₄ groups"}, {"frequency_cm-1": 550, "symmetry": "Bg", "relative_intensity": null, "raman_active": true, "kinetic_energy": "O 72%, P 26%", "motion": "bends PO₄ groups"}, {"frequency_cm-1": 570, "symmetry": "Ag", "relative_intensity": null, "raman_active": true, "kinetic_energy": "O 72%, P 22%", "motion": "bends PO₄ groups"}, {"frequency_cm-1": 571, "symmetry": "Bu (⊥ b)", "relative_intensity": 1, "raman_active": false, "kinetic_energy": "O 75%, P 22%", "motion": "bends PO₄ groups"}, {"frequency_cm-1": 572, "symmetry": "Bg", "relative_intensity": null, "raman_active": true, "kinetic_energy": "O 85%", "motion": "bends PO₄ groups"}, {"frequency_cm-1": 586, "symmetry": "Bu (⊥ b)", "relative_intensity": 0, "raman_active": false, "kinetic_energy": "O 76%, P 18%", "motion": "bends PO₄ groups"}, {"frequency_cm-1": 587, "symmetry": "Ag", "relative_intensity": null, "raman_active": true, "kinetic_energy": "O 72%, P 23%", "motion": "bends PO₄ groups"}, {"frequency_cm-1": 650, "symmetry": "Bu (⊥ b)", "relative_intensity": 25, "raman_active": false, "kinetic_energy": "O 75%, P 23%", "motion": "bends PO₄ groups"}, {"frequency_cm-1": 656, "symmetry": "Ag", "relative_intensity": null, "raman_active": true, "kinetic_energy": "O 77%, P 22%", "motion": "bends PO₄ groups"}, {"frequency_cm-1": 676, "symmetry": "Bu (⊥ b)", "relative_intensity": 18, "raman_active": false, "kinetic_energy": "O 71%, P 27%", "motion": "bends PO₄ groups"}, {"frequency_cm-1": 688, "symmetry": "Ag", "relative_intensity": null, "raman_active": true, "kinetic_energy": "O 75%, P 24%", "motion": "bends PO₄ groups"}, {"frequency_cm-1": 871, "symmetry": "Au (∥ b)", "relative_intensity": 100, "raman_active": false, "kinetic_energy": "O 63%, P 37%", "motion": "stretches P–O antisymmetrically"}, {"frequency_cm-1": 880, "symmetry": "Bg", "relative_intensity": null, "raman_active": true, "kinetic_energy": "O 60%, P 40%", "motion": "stretches P–O antisymmetrically"}, {"frequency_cm-1": 919, "symmetry": "Au (∥ b)", "relative_intensity": 21, "raman_active": false, "kinetic_energy": "O 61%, P 39%", "motion": "stretches P–O antisymmetrically"}, {"frequency_cm-1": 921, "symmetry": "Bu (⊥ b)", "relative_intensity": 22, "raman_active": false, "kinetic_energy": "O 88%", "motion": "stretches P–O"}, {"frequency_cm-1": 929, "symmetry": "Ag", "relative_intensity": null, "raman_active": true, "kinetic_energy": "O 83%, P 17%", "motion": "stretches P–O"}, {"frequency_cm-1": 929, "symmetry": "Bg", "relative_intensity": null, "raman_active": true, "kinetic_energy": "O 59%, P 41%", "motion": "stretches P–O antisymmetrically"}, {"frequency_cm-1": 945, "symmetry": "Bu (⊥ b)", "relative_intensity": 12, "raman_active": false, "kinetic_energy": "O 93%", "motion": "stretches P–O"}, {"frequency_cm-1": 954, "symmetry": "Ag", "relative_intensity": null, "raman_active": true, "kinetic_energy": "O 85%", "motion": "stretches P–O"}, {"frequency_cm-1": 1016, "symmetry": "Ag", "relative_intensity": null, "raman_active": true, "kinetic_energy": "O 74%, P 26%", "motion": "stretches P–O"}, {"frequency_cm-1": 1063, "symmetry": "Bu (⊥ b)", "relative_intensity": 91, "raman_active": false, "kinetic_energy": "O 71%, P 28%", "motion": "stretches P–O antisymmetrically"}, {"frequency_cm-1": 1067, "symmetry": "Ag", "relative_intensity": null, "raman_active": true, "kinetic_energy": "O 74%, P 26%", "motion": "stretches P–O antisymmetrically"}, {"frequency_cm-1": 1084, "symmetry": "Bu (⊥ b)", "relative_intensity": 80, "raman_active": false, "kinetic_energy": "O 68%, P 31%", "motion": "stretches P–O antisymmetrically"}, {"frequency_cm-1": 1164, "symmetry": "Ag", "relative_intensity": null, "raman_active": true, "kinetic_energy": "O 63%, P 37%", "motion": "stretches P–O antisymmetrically"}, {"frequency_cm-1": 1172, "symmetry": "Bu (⊥ b)", "relative_intensity": 43, "raman_active": false, "kinetic_energy": "O 62%, P 38%", "motion": "stretches P–O antisymmetrically"}, {"frequency_cm-1": 1181, "symmetry": "Ag", "relative_intensity": null, "raman_active": true, "kinetic_energy": "O 61%, P 39%", "motion": "stretches P–O antisymmetrically"}, {"frequency_cm-1": 1256, "symmetry": "Bu (⊥ b)", "relative_intensity": 18, "raman_active": false, "kinetic_energy": "O 59%, P 41%", "motion": "stretches P–O antisymmetrically"}]}, "structure": {"cell": {"a": 4.856, "b": 5.828, "c": 9.839, "beta": 90.27}, "sites": [["Ni", "2e", 0.0725, 0.25, 0.2253], ["Sn", "2e", 0.4385, 0.25, 0.7258], ["P", "2e", 0.6142, 0.25, 0.4097], ["P", "2e", 0.8739, 0.25, 0.9144], ["O", "2e", 0.1822, 0.25, 0.8834], ["O", "2e", 0.309, 0.25, 0.3888], ["O", "2e", 0.6865, 0.25, 0.5618], ["O", "2e", 0.8291, 0.25, 0.0643], ["O", "4f", 0.2372, 0.5424, 0.6607], ["O", "4f", 0.2764, 0.5466, 0.1621]], "relaxed_in": "r²SCAN+U (U = 2.4 eV on Ni)", "starting_structure": "a calculated one from the Materials Project"}, "ground_state": {"method": "r²SCAN+U", "program": "dft", "energy_above_hull_meV_per_atom": 33, "magnetic_order": "antiferromagnetic"}, "notes_on_the_results": {"notes": ["The second strongest line, at 1063 cm⁻¹, is 91% as strong as the strongest, so a small error could make them change places.", "The Born charges, as means over directions and each element's atoms, are 2.29 for Ni, 4.19 for Sn, 3.60 for P and −1.71 for O. A line's dipole needn't follow from the mean Born charges, since their principal values run from −3.08 to −0.97 for O."]}, "run_times": {"this_property": ["r²SCAN+U finite-difference Γ-point phonons with their ground state (48 atoms, 16 k-points, spin-polarised): 23 min on 16 vCPUs (AMD EPYC).", "r²SCAN+U single point with Berry-phase polarisation, 73 runs (48 atoms, 30 k-points, spin-polarised): 33 s to 1.9 min each on 16 vCPUs (AMD EPYC), summing to 66 min.", "HSE06 single point (48 atoms, 6 k-points, spin-polarised): 38 s on 16 vCPUs (AMD EPYC).", "HSE06 DFPT permittivity and Born charges with their ground state (48 atoms, 6 k-points, further k-points of its own for the field's response, spin-polarised): 8.8 min on 32 vCPUs (AMD EPYC).", "Together these used 29 vCPU-hours."]}}